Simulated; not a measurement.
{"series": "The resistance that guests add to the (110) twin boundary of NiSi (MnP type)", "what_changes": "the guest", "about": "These values are gathered from the members' own records, and the series may have further members that aren't given here. A pair of members is compared in the methods that have both. The methods disagree on it if two put it in opposite orders, each by more than any stated margin, and it's otherwise too close to tell if one is within that margin. Signs are counted likewise. A percentage is null where the mean size is within the margin. Agreement between methods doesn't show that they're right.", "quantities": [{"quantity": "the added specific resistance at 1.47 guests per nm², in fΩ m²", "methods_and_checks": [{"for": ["Ag in place of Ni", "Ag in place of Si", "Al in place of Ni", "Al in place of Si", "B as an interstitial", "B in place of Si", "C as an interstitial", "C in place of Si", "Cl in place of Ni", "Cl in place of Si", "Co in place of Ni", "Cu in place of Ni", "Cu in place of Si", "F as an interstitial", "H as an interstitial", "Mg in place of Ni", "Mg in place of Si", "Mo in place of Ni", "Mo in place of Si", "N as an interstitial", "Ni in place of Si", "O as an interstitial", "P in place of Ni", "P in place of Si", "Ru in place of Ni", "Ru in place of Si", "S in place of Ni", "S in place of Si", "Si in place of Ni", "Sn in place of Ni", "Sn in place of Si", "Ti in place of Ni", "Ti in place of Si", "W in place of Ni", "W in place of Si", "Zn in place of Ni", "Zn in place of Si"], "about": "Landauer transmission from plane-wave DFT, in r²SCAN, PBEsol and LAK (the meta-GGA of Lebeda, Aschebrock and Kümmel), across one flat, ordered boundary that r²SCAN relaxed from potentials' proposals. The resistance leaves out the perfect crystals' ballistic one. We found no usable measurement of what a known amount of an impurity adds to a boundary's resistance. On elemental metals' clean boundaries this method missed its lab check, as in earlier studies, since real polycrystals resisted up to several times as much. The guests are an ordered array, relaxed from the lowest site that a dilute search found."}, {"for": ["Co in place of Si", "Mn in place of Ni", "Mn in place of Si"], "about": "The resistance leaves out the perfect crystals' ballistic one. We found no usable measurement of what a known amount of an impurity adds to a boundary's resistance. On elemental metals' clean boundaries this method missed its lab check, as in earlier studies, since real polycrystals resisted up to several times as much. The guests are an ordered array, relaxed from the lowest site that a dilute search found."}], "members": [{"member": "Ag in place of Ni", "note": "The clean boundary has 1.17 fΩ m² in r²SCAN. In r²SCAN and PBEsol and LAK this cell or the clean one lacks the second, refined self-consistent run, so their difference is less sure.", "r²SCAN": 0.03, "PBEsol": 0.03, "LAK": 0.04}, {"member": "Ag in place of Si", "note": "The clean boundary has 1.17 fΩ m² in r²SCAN. In r²SCAN and PBEsol and LAK this cell or the clean one lacks the second, refined self-consistent run, so their difference is less sure.", "r²SCAN": 0.17, "PBEsol": 0.15, "LAK": 0.19}, {"member": "Al in place of Ni", "note": "The clean boundary has 1.17 fΩ m² in r²SCAN. In r²SCAN and PBEsol and LAK this cell or the clean one lacks the second, refined self-consistent run, so their difference is less sure.", "r²SCAN": 0.03, "PBEsol": 0.01, "LAK": 0.04}, {"member": "Al in place of Si", "note": "The clean boundary has 1.17 fΩ m² in r²SCAN. In r²SCAN and PBEsol and LAK this cell or the clean one lacks the second, refined self-consistent run, so their difference is less sure.", "r²SCAN": 0.01, "PBEsol": 0.0, "LAK": 0.02}, {"member": "B as an interstitial", "note": "The clean boundary has 1.17 fΩ m² in r²SCAN. In r²SCAN and PBEsol and LAK this cell or the clean one lacks the second, refined self-consistent run, so their difference is less sure.", "r²SCAN": 0.4, "PBEsol": 0.39, "LAK": 0.4}, {"member": "B in place of Si", "note": "The clean boundary has 1.17 fΩ m² in r²SCAN. In r²SCAN and PBEsol and LAK this cell or the clean one lacks the second, refined self-consistent run, so their difference is less sure.", "r²SCAN": 0.02, "PBEsol": 0.02, "LAK": 0.02}, {"member": "C as an interstitial", "note": "The clean boundary has 1.17 fΩ m² in r²SCAN.", "r²SCAN": 0.46, "PBEsol": 0.45, "LAK": 0.46}, {"member": "C in place of Si", "note": "The clean boundary has 1.17 fΩ m² in r²SCAN.", "r²SCAN": 0.36, "PBEsol": 0.33, "LAK": 0.38}, {"member": "Cl in place of Ni", "note": "The clean boundary has 1.17 fΩ m² in r²SCAN. In LAK this cell or the clean one lacks the second, refined self-consistent run, so their difference is less sure.", "r²SCAN": 0.48, "PBEsol": 0.46, "LAK": 0.48}, {"member": "Cl in place of Si", "note": "The clean boundary has 1.17 fΩ m² in r²SCAN. In LAK this cell or the clean one lacks the second, refined self-consistent run, so their difference is less sure.", "r²SCAN": 0.46, "PBEsol": 0.41, "LAK": 0.48}, {"member": "Co in place of Ni", "note": "The clean boundary has 1.17 fΩ m² in r²SCAN. In r²SCAN the guest hardly binds to this boundary, if at all, so it wouldn't gather there. Its site lies 0.0 Å from the plane. In r²SCAN and PBEsol and LAK this cell or the clean one lacks the second, refined self-consistent run, so their difference is less sure.", "r²SCAN": -0.02, "PBEsol": -0.01, "LAK": -0.02}, {"member": "Co in place of Si", "r²SCAN": 0.13, "PBEsol": 0.26, "LDA": 0.28}, {"member": "Cu in place of Ni", "note": "The clean boundary has 1.17 fΩ m² in r²SCAN. In r²SCAN and PBEsol and LAK this cell or the clean one lacks the second, refined self-consistent run, so their difference is less sure.", "r²SCAN": -0.04, "PBEsol": -0.04, "LAK": -0.04}, {"member": "Cu in place of Si", "note": "The clean boundary has 1.17 fΩ m² in r²SCAN. In r²SCAN and PBEsol and LAK this cell or the clean one lacks the second, refined self-consistent run, so their difference is less sure.", "r²SCAN": 0.08, "PBEsol": 0.06, "LAK": 0.09}, {"member": "F as an interstitial", "note": "The clean boundary has 1.17 fΩ m² in r²SCAN.", "r²SCAN": 0.45, "PBEsol": 0.44, "LAK": 0.46}, {"member": "H as an interstitial", "note": "The clean boundary has 1.17 fΩ m² in r²SCAN.", "r²SCAN": 0.01, "PBEsol": 0.01, "LAK": 0.01}, {"member": "Mg in place of Ni", "note": "The clean boundary has 1.17 fΩ m² in r²SCAN. In r²SCAN and PBEsol and LAK this cell or the clean one lacks the second, refined self-consistent run, so their difference is less sure.", "r²SCAN": 0.03, "PBEsol": 0.01, "LAK": 0.04}, {"member": "Mg in place of Si", "note": "The clean boundary has 1.17 fΩ m² in r²SCAN. In r²SCAN and PBEsol and LAK this cell or the clean one lacks the second, refined self-consistent run, so their difference is less sure.", "r²SCAN": 0.11, "PBEsol": 0.09, "LAK": 0.12}, {"member": "Mn in place of Ni", "r²SCAN": 0.14, "PBEsol": 0.31, "LDA": 0.37}, {"member": "Mn in place of Si", "r²SCAN": 0.14, "PBEsol": 0.17, "LDA": 0.17}, {"member": "Mo in place of Ni", "note": "The clean boundary has 1.17 fΩ m² in r²SCAN. In r²SCAN and PBEsol and LAK this cell or the clean one lacks the second, refined self-consistent run, so their difference is less sure.", "r²SCAN": 0.43, "PBEsol": 0.41, "LAK": 0.43}, {"member": "Mo in place of Si", "note": "The clean boundary has 1.17 fΩ m² in r²SCAN. In r²SCAN and PBEsol and LAK this cell or the clean one lacks the second, refined self-consistent run, so their difference is less sure.", "r²SCAN": 0.5, "PBEsol": 0.49, "LAK": 0.51}, {"member": "N as an interstitial", "note": "The clean boundary has 1.17 fΩ m² in r²SCAN. Its lowest form touches its own image in this narrow cell, or nearly. In r²SCAN and PBEsol and LAK this cell or the clean one lacks the second, refined self-consistent run, so their difference is less sure.", "r²SCAN": 0.6, "PBEsol": 0.58, "LAK": 0.61}, {"member": "Ni in place of Si", "note": "The clean boundary has 1.17 fΩ m² in r²SCAN. In r²SCAN and PBEsol and LAK this cell or the clean one lacks the second, refined self-consistent run, so their difference is less sure.", "r²SCAN": 0.14, "PBEsol": 0.13, "LAK": 0.15}, {"member": "O as an interstitial", "note": "The clean boundary has 1.17 fΩ m² in r²SCAN. In r²SCAN and PBEsol and LAK this cell or the clean one lacks the second, refined self-consistent run, so their difference is less sure.", "r²SCAN": 0.53, "PBEsol": 0.5, "LAK": 0.55}, {"member": "P in place of Ni", "note": "The clean boundary has 1.17 fΩ m² in r²SCAN. In r²SCAN and PBEsol and LAK this cell or the clean one lacks the second, refined self-consistent run, so their difference is less sure.", "r²SCAN": 0.49, "PBEsol": 0.46, "LAK": 0.53}, {"member": "P in place of Si", "note": "The clean boundary has 1.17 fΩ m² in r²SCAN. In r²SCAN and PBEsol and LAK this cell or the clean one lacks the second, refined self-consistent run, so their difference is less sure.", "r²SCAN": 0.0, "PBEsol": -0.01, "LAK": 0.0}, {"member": "Ru in place of Ni", "note": "The clean boundary has 1.17 fΩ m² in r²SCAN. In r²SCAN and PBEsol and LAK this cell or the clean one lacks the second, refined self-consistent run, so their difference is less sure.", "r²SCAN": 0.26, "PBEsol": 0.25, "LAK": 0.26}, {"member": "Ru in place of Si", "note": "The clean boundary has 1.17 fΩ m² in r²SCAN. In r²SCAN and PBEsol and LAK this cell or the clean one lacks the second, refined self-consistent run, so their difference is less sure.", "r²SCAN": 0.48, "PBEsol": 0.47, "LAK": 0.47}, {"member": "S in place of Ni", "note": "The clean boundary has 1.17 fΩ m² in r²SCAN. In r²SCAN and PBEsol and LAK this cell or the clean one lacks the second, refined self-consistent run, so their difference is less sure.", "r²SCAN": 0.42, "PBEsol": 0.37, "LAK": 0.45}, {"member": "S in place of Si", "note": "The clean boundary has 1.17 fΩ m² in r²SCAN. In r²SCAN and PBEsol and LAK this cell or the clean one lacks the second, refined self-consistent run, so their difference is less sure.", "r²SCAN": 0.19, "PBEsol": 0.14, "LAK": 0.21}, {"member": "Si in place of Ni", "note": "The clean boundary has 1.17 fΩ m² in r²SCAN. In r²SCAN and PBEsol and LAK this cell or the clean one lacks the second, refined self-consistent run, so their difference is less sure.", "r²SCAN": 0.04, "PBEsol": 0.02, "LAK": 0.05}, {"member": "Sn in place of Ni", "note": "The clean boundary has 1.17 fΩ m² in r²SCAN. In r²SCAN and PBEsol and LAK this cell or the clean one lacks the second, refined self-consistent run, so their difference is less sure.", "r²SCAN": 0.04, "PBEsol": 0.02, "LAK": 0.05}, {"member": "Sn in place of Si", "note": "The clean boundary has 1.17 fΩ m² in r²SCAN. In r²SCAN and PBEsol and LAK this cell or the clean one lacks the second, refined self-consistent run, so their difference is less sure.", "r²SCAN": 0.12, "PBEsol": 0.11, "LAK": 0.12}, {"member": "Ti in place of Ni", "note": "The clean boundary has 1.17 fΩ m² in r²SCAN. In r²SCAN and PBEsol and LAK this cell or the clean one lacks the second, refined self-consistent run, so their difference is less sure.", "r²SCAN": 0.48, "PBEsol": 0.48, "LAK": 0.5}, {"member": "Ti in place of Si", "note": "The clean boundary has 1.17 fΩ m² in r²SCAN. In r²SCAN and PBEsol and LAK this cell or the clean one lacks the second, refined self-consistent run, so their difference is less sure.", "r²SCAN": 0.3, "PBEsol": 0.27, "LAK": 0.3}, {"member": "W in place of Ni", "note": "The clean boundary has 1.17 fΩ m² in r²SCAN. In r²SCAN and PBEsol and LAK this cell or the clean one lacks the second, refined self-consistent run, so their difference is less sure.", "r²SCAN": 0.4, "PBEsol": 0.39, "LAK": 0.4}, {"member": "W in place of Si", "note": "The clean boundary has 1.17 fΩ m² in r²SCAN. In r²SCAN and PBEsol and LAK this cell or the clean one lacks the second, refined self-consistent run, so their difference is less sure.", "r²SCAN": 0.39, "PBEsol": 0.38, "LAK": 0.39}, {"member": "Zn in place of Ni", "note": "The clean boundary has 1.17 fΩ m² in r²SCAN. In r²SCAN and PBEsol and LAK this cell or the clean one lacks the second, refined self-consistent run, so their difference is less sure.", "r²SCAN": -0.03, "PBEsol": -0.04, "LAK": -0.03}, {"member": "Zn in place of Si", "note": "The clean boundary has 1.17 fΩ m² in r²SCAN. In r²SCAN and PBEsol and LAK this cell or the clean one lacks the second, refined self-consistent run, so their difference is less sure.", "r²SCAN": 0.05, "PBEsol": 0.03, "LAK": 0.05}], "agreement": {"margin": 0.035, "PBEsol against r²SCAN": {"on_each_member's_sign": {"agree": 28, "disagree": 0, "too_close_to_tell": 12}, "on_each_pair's_order": {"agree": 643, "disagree": 5, "too_close_to_tell": 132}, "mean_difference": -0.007, "mean_absolute_difference_as_percent_of_the_mean_size": 10.1, "mean_absolute_difference_in_changes_between_members_as_percent_of_their_mean_size": 13.3}, "LAK against r²SCAN": {"on_each_member's_sign": {"agree": 28, "disagree": 0, "too_close_to_tell": 9}, "on_each_pair's_order": {"agree": 563, "disagree": 0, "too_close_to_tell": 103}, "mean_difference": 0.00811, "mean_absolute_difference_as_percent_of_the_mean_size": 3.5, "mean_absolute_difference_in_changes_between_members_as_percent_of_their_mean_size": 4.5}, "LDA against r²SCAN": {"on_each_member's_sign": {"agree": 3, "disagree": 0}, "on_each_pair's_order": {"agree": 0, "disagree": 0, "too_close_to_tell": 3}, "mean_difference": 0.137, "mean_absolute_difference_as_percent_of_the_mean_size": 100.0, "mean_absolute_difference_in_changes_between_members_as_percent_of_their_mean_size": null}}}, {"quantity": "the added specific resistance at 2.94 guests per nm², in fΩ m²", "methods_and_checks": [{"for": ["Ag in place of Ni", "Ag in place of Si", "Al in place of Ni", "Al in place of Si", "B in place of Si", "C as an interstitial", "C in place of Si", "Cl in place of Ni", "Cl in place of Si", "Co in place of Ni", "Cu in place of Ni", "Cu in place of Si", "H as an interstitial", "Mg in place of Ni", "Mg in place of Si", "Mo in place of Ni", "Mo in place of Si", "Ni in place of Si", "P in place of Ni", "P in place of Si", "Ru in place of Ni", "Ru in place of Si", "S in place of Ni", "S in place of Si", "Si in place of Ni", "Sn in place of Ni", "Sn in place of Si", "Ti in place of Ni", "Ti in place of Si", "W in place of Ni", "W in place of Si", "Zn in place of Ni", "Zn in place of Si"], "about": "Landauer transmission from plane-wave DFT, in r²SCAN, PBEsol and LAK (the meta-GGA of Lebeda, Aschebrock and Kümmel), across one flat, ordered boundary that r²SCAN relaxed from potentials' proposals. The resistance leaves out the perfect crystals' ballistic one. We found no usable measurement of what a known amount of an impurity adds to a boundary's resistance. On elemental metals' clean boundaries this method missed its lab check, as in earlier studies, since real polycrystals resisted up to several times as much. The guests are an ordered array, relaxed from the lowest site that a dilute search found."}, {"for": ["Co in place of Si", "Mn in place of Ni", "Mn in place of Si"], "about": "The resistance leaves out the perfect crystals' ballistic one. We found no usable measurement of what a known amount of an impurity adds to a boundary's resistance. On elemental metals' clean boundaries this method missed its lab check, as in earlier studies, since real polycrystals resisted up to several times as much. The guests are an ordered array, relaxed from the lowest site that a dilute search found."}], "members": [{"member": "Ag in place of Ni", "note": "The clean boundary has 1.17 fΩ m² in r²SCAN. In r²SCAN and PBEsol and LAK this cell or the clean one lacks the second, refined self-consistent run, so their difference is less sure.", "r²SCAN": 0.02, "PBEsol": 0.02, "LAK": 0.03}, {"member": "Ag in place of Si", "note": "The clean boundary has 1.17 fΩ m² in r²SCAN. In r²SCAN and PBEsol and LAK this cell or the clean one lacks the second, refined self-consistent run, so their difference is less sure.", "r²SCAN": 0.66, "PBEsol": 0.61, "LAK": 0.73}, {"member": "Al in place of Ni", "note": "The clean boundary has 1.17 fΩ m² in r²SCAN. From its start at the searched site the grains slid by 0.4 Å, and neighbours' distances changed by up to 0.3 Å. So the boundary has changed its form, and the added resistance includes that. In r²SCAN and PBEsol and LAK this cell or the clean one lacks the second, refined self-consistent run, so their difference is less sure.", "r²SCAN": 0.11, "PBEsol": 0.08, "LAK": 0.13}, {"member": "Al in place of Si", "note": "The clean boundary has 1.17 fΩ m² in r²SCAN. In r²SCAN and PBEsol and LAK this cell or the clean one lacks the second, refined self-consistent run, so their difference is less sure.", "r²SCAN": 0.1, "PBEsol": 0.07, "LAK": 0.11}, {"member": "B in place of Si", "note": "The clean boundary has 1.17 fΩ m² in r²SCAN. In r²SCAN and PBEsol and LAK this cell or the clean one lacks the second, refined self-consistent run, so their difference is less sure.", "r²SCAN": 0.1, "PBEsol": 0.09, "LAK": 0.1}, {"member": "C as an interstitial", "note": "The clean boundary has 1.17 fΩ m² in r²SCAN.", "r²SCAN": 1.19, "PBEsol": 1.13, "LAK": 1.24}, {"member": "C in place of Si", "note": "The clean boundary has 1.17 fΩ m² in r²SCAN.", "r²SCAN": 0.77, "PBEsol": 0.73, "LAK": 0.79}, {"member": "Cl in place of Ni", "note": "The clean boundary has 1.17 fΩ m² in r²SCAN. From its start at the searched site the grains slid by 0.5 Å, and neighbours' distances changed by up to 0.6 Å. So the boundary has changed its form, and the added resistance includes that.", "r²SCAN": 0.79, "PBEsol": 0.76, "LAK": 0.8}, {"member": "Cl in place of Si", "note": "The clean boundary has 1.17 fΩ m² in r²SCAN.", "r²SCAN": 0.77, "PBEsol": 0.67, "LAK": 0.84}, {"member": "Co in place of Ni", "note": "The clean boundary has 1.17 fΩ m² in r²SCAN. In r²SCAN the guest hardly binds to this boundary, if at all, so it wouldn't gather there. Its site lies 0.0 Å from the plane. In r²SCAN and PBEsol and LAK this cell or the clean one lacks the second, refined self-consistent run, so their difference is less sure.", "r²SCAN": -0.01, "PBEsol": -0.01, "LAK": -0.02}, {"member": "Co in place of Si", "r²SCAN": 0.46, "PBEsol": 0.45, "LDA": 0.44}, {"member": "Cu in place of Ni", "note": "The clean boundary has 1.17 fΩ m² in r²SCAN. In r²SCAN and PBEsol and LAK this cell or the clean one lacks the second, refined self-consistent run, so their difference is less sure.", "r²SCAN": -0.12, "PBEsol": -0.12, "LAK": -0.11}, {"member": "Cu in place of Si", "note": "The clean boundary has 1.17 fΩ m² in r²SCAN. In r²SCAN and PBEsol and LAK this cell or the clean one lacks the second, refined self-consistent run, so their difference is less sure.", "r²SCAN": 0.36, "PBEsol": 0.32, "LAK": 0.4}, {"member": "H as an interstitial", "note": "The clean boundary has 1.17 fΩ m² in r²SCAN.", "r²SCAN": 0.03, "PBEsol": 0.03, "LAK": 0.04}, {"member": "Mg in place of Ni", "note": "The clean boundary has 1.17 fΩ m² in r²SCAN. From its start at the searched site the grains slid by 0.4 Å, and neighbours' distances changed by up to 0.4 Å. So the boundary has changed its form, and the added resistance includes that. In r²SCAN and PBEsol and LAK this cell or the clean one lacks the second, refined self-consistent run, so their difference is less sure.", "r²SCAN": 0.07, "PBEsol": 0.05, "LAK": 0.07}, {"member": "Mg in place of Si", "note": "The clean boundary has 1.17 fΩ m² in r²SCAN. In r²SCAN and PBEsol and LAK this cell or the clean one lacks the second, refined self-consistent run, so their difference is less sure.", "r²SCAN": 0.47, "PBEsol": 0.42, "LAK": 0.51}, {"member": "Mn in place of Ni", "r²SCAN": 0.22, "PBEsol": 0.46, "LDA": 0.6}, {"member": "Mn in place of Si", "r²SCAN": 0.48, "PBEsol": 0.48, "LDA": 0.46}, {"member": "Mo in place of Ni", "note": "The clean boundary has 1.17 fΩ m² in r²SCAN. In r²SCAN and PBEsol and LAK this cell or the clean one lacks the second, refined self-consistent run, so their difference is less sure.", "r²SCAN": 0.76, "PBEsol": 0.75, "LAK": 0.77}, {"member": "Mo in place of Si", "note": "The clean boundary has 1.17 fΩ m² in r²SCAN. In r²SCAN and PBEsol and LAK this cell or the clean one lacks the second, refined self-consistent run, so their difference is less sure.", "r²SCAN": 0.9, "PBEsol": 0.84, "LAK": 0.95}, {"member": "Ni in place of Si", "note": "The clean boundary has 1.17 fΩ m² in r²SCAN. In r²SCAN and PBEsol and LAK this cell or the clean one lacks the second, refined self-consistent run, so their difference is less sure.", "r²SCAN": 0.39, "PBEsol": 0.37, "LAK": 0.42}, {"member": "P in place of Ni", "note": "The clean boundary has 1.17 fΩ m² in r²SCAN. In r²SCAN and PBEsol and LAK this cell or the clean one lacks the second, refined self-consistent run, so their difference is less sure.", "r²SCAN": 1.18, "PBEsol": 1.07, "LAK": 1.28}, {"member": "P in place of Si", "note": "The clean boundary has 1.17 fΩ m² in r²SCAN. In r²SCAN and PBEsol and LAK this cell or the clean one lacks the second, refined self-consistent run, so their difference is less sure.", "r²SCAN": 0.06, "PBEsol": 0.04, "LAK": 0.08}, {"member": "Ru in place of Ni", "note": "The clean boundary has 1.17 fΩ m² in r²SCAN. In r²SCAN and PBEsol and LAK this cell or the clean one lacks the second, refined self-consistent run, so their difference is less sure.", "r²SCAN": 0.59, "PBEsol": 0.56, "LAK": 0.61}, {"member": "Ru in place of Si", "note": "The clean boundary has 1.17 fΩ m² in r²SCAN. In r²SCAN and PBEsol and LAK this cell or the clean one lacks the second, refined self-consistent run, so their difference is less sure.", "r²SCAN": 0.62, "PBEsol": 0.58, "LAK": 0.64}, {"member": "S in place of Ni", "note": "The clean boundary has 1.17 fΩ m² in r²SCAN. In r²SCAN and PBEsol and LAK this cell or the clean one lacks the second, refined self-consistent run, so their difference is less sure.", "r²SCAN": 0.71, "PBEsol": 0.64, "LAK": 0.77}, {"member": "S in place of Si", "note": "The clean boundary has 1.17 fΩ m² in r²SCAN. In r²SCAN and PBEsol and LAK this cell or the clean one lacks the second, refined self-consistent run, so their difference is less sure.", "r²SCAN": 0.46, "PBEsol": 0.4, "LAK": 0.49}, {"member": "Si in place of Ni", "note": "The clean boundary has 1.17 fΩ m² in r²SCAN. In r²SCAN and PBEsol and LAK this cell or the clean one lacks the second, refined self-consistent run, so their difference is less sure.", "r²SCAN": 0.14, "PBEsol": 0.12, "LAK": 0.13}, {"member": "Sn in place of Ni", "note": "The clean boundary has 1.17 fΩ m² in r²SCAN. From its start at the searched site the grains slid by 1.0 Å, and neighbours' distances changed by up to 1.5 Å. So the boundary has changed its form, and the added resistance includes that. In r²SCAN and PBEsol and LAK this cell or the clean one lacks the second, refined self-consistent run, so their difference is less sure.", "r²SCAN": 0.44, "PBEsol": 0.44, "LAK": 0.45}, {"member": "Sn in place of Si", "note": "The clean boundary has 1.17 fΩ m² in r²SCAN. In r²SCAN and PBEsol and LAK this cell or the clean one lacks the second, refined self-consistent run, so their difference is less sure.", "r²SCAN": 0.26, "PBEsol": 0.25, "LAK": 0.28}, {"member": "Ti in place of Ni", "note": "The clean boundary has 1.17 fΩ m² in r²SCAN. In r²SCAN and PBEsol and LAK this cell or the clean one lacks the second, refined self-consistent run, so their difference is less sure.", "r²SCAN": 0.9, "PBEsol": 0.85, "LAK": 1.0}, {"member": "Ti in place of Si", "note": "The clean boundary has 1.17 fΩ m² in r²SCAN. In r²SCAN and PBEsol and LAK this cell or the clean one lacks the second, refined self-consistent run, so their difference is less sure.", "r²SCAN": 0.55, "PBEsol": 0.51, "LAK": 0.58}, {"member": "W in place of Ni", "note": "The clean boundary has 1.17 fΩ m² in r²SCAN. In r²SCAN and PBEsol and LAK this cell or the clean one lacks the second, refined self-consistent run, so their difference is less sure.", "r²SCAN": 0.71, "PBEsol": 0.69, "LAK": 0.72}, {"member": "W in place of Si", "note": "The clean boundary has 1.17 fΩ m² in r²SCAN. In r²SCAN and PBEsol and LAK this cell or the clean one lacks the second, refined self-consistent run, so their difference is less sure.", "r²SCAN": 0.79, "PBEsol": 0.73, "LAK": 0.82}, {"member": "Zn in place of Ni", "note": "The clean boundary has 1.17 fΩ m² in r²SCAN. From its start at the searched site the grains slid by 0.4 Å, and neighbours' distances changed by up to 0.3 Å. So the boundary has changed its form, and the added resistance includes that. In r²SCAN and PBEsol and LAK this cell or the clean one lacks the second, refined self-consistent run, so their difference is less sure.", "r²SCAN": -0.01, "PBEsol": -0.02, "LAK": 0.0}, {"member": "Zn in place of Si", "note": "The clean boundary has 1.17 fΩ m² in r²SCAN. In r²SCAN and PBEsol and LAK this cell or the clean one lacks the second, refined self-consistent run, so their difference is less sure.", "r²SCAN": 0.21, "PBEsol": 0.18, "LAK": 0.24}], "agreement": {"margin": 0.035, "PBEsol against r²SCAN": {"on_each_member's_sign": {"agree": 32, "disagree": 0, "too_close_to_tell": 4}, "on_each_pair's_order": {"agree": 573, "disagree": 5, "too_close_to_tell": 52}, "mean_difference": -0.0247, "mean_absolute_difference_as_percent_of_the_mean_size": 8.3, "mean_absolute_difference_in_changes_between_members_as_percent_of_their_mean_size": 10.9}, "LAK against r²SCAN": {"on_each_member's_sign": {"agree": 29, "disagree": 0, "too_close_to_tell": 4}, "on_each_pair's_order": {"agree": 487, "disagree": 0, "too_close_to_tell": 41}, "mean_difference": 0.0279, "mean_absolute_difference_as_percent_of_the_mean_size": 6.3, "mean_absolute_difference_in_changes_between_members_as_percent_of_their_mean_size": 7.0}, "LDA against r²SCAN": {"on_each_member's_sign": {"agree": 3, "disagree": 0}, "on_each_pair's_order": {"agree": 0, "disagree": 2, "too_close_to_tell": 1}, "mean_difference": 0.113, "mean_absolute_difference_as_percent_of_the_mean_size": 36.2, "mean_absolute_difference_in_changes_between_members_as_percent_of_their_mean_size": 153.8}}}]}